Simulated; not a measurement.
{"formula": "Rb2NaCmBr6", "space_group": "Fm-3m", "property": "refractive index and optical absorption", "method": {"name": "r²SCAN+rVV10 by independent particles, moved to HSE06's gap, without excitons, local fields, phonons or spin–orbit coupling", "program": "dft", "known_error": "We have no test on magnets, and in our tests on 54 other crystals with direct gaps over 1.2 eV, it missed the refractive index measured below the gap by 3% on average."}, "notes": ["In a magnet one shift for all transitions is crude, and those within an ion's own shell, which colour many such crystals, are missing. If p, d or f levels of Cm form a band edge, spin–orbit coupling mixes them, which can brighten a weak or forbidden transition, though not one that parity forbids. r²SCAN+rVV10 misplaces the f levels of Cm, so the transitions from or to them are unreliable.", "Spin–orbit coupling, which is left out, narrows the band gap by an estimated 0.31 eV, and may move the onsets by as much.", "The onsets share the error of HSE06's gap. We have no test on such magnets, and in our tests on four magnetic dioxides of actinides HSE06 missed the measured gap by 0.3 eV on average.", "The remaining notes are on the crystal's structure and ground state.", "Nearly all the compounds of Cm from which the hull is built are copies of like elements' compounds, so a missing competing phase is likelier than usual.", "The gap of a halide in r²SCAN+rVV10 is typically 25 to 35% too narrow, by our tests.", "With spin–orbit coupling a gap in r²SCAN+rVV10 is usually too narrow, so it needn't be nearer the real one than the gap without.", "r²SCAN+rVV10 can choose the wrong magnetic order, or give one to a crystal that really has none."], "caution": "The crystal's structure or ground state is in some doubt; see the notes after the results.", "structure": {"cell": {"a": 11.252}, "sites": [["Rb", "8c", 0.25, 0.25, 0.25], ["Na", "4a", 0, 0, 0], ["Cm", "4b", 0.5, 0.5, 0.5], ["Br", "24e", 0.2497, 0, 0]], "relaxed_in": "r²SCAN+rVV10", "starting_structure": "a guess, made by putting other elements into another crystal's structure, with its cell estimated from like compounds, by learned potentials and a fit to DFT's volumes"}, "values": {"refractive_index_at_long_wavelengths": 1.71, "electronic_permittivity": 2.91, "refractive_index_at_589_nm": 1.73, "abbe_number": 37, "onset_of_direct_absorption_at_1_per_μm_eV": 5.38, "onset_above_band_gap_eV": 0.15, "onset_of_direct_absorption_at_10_per_μm_eV": 6.11, "direct_absorption_at_589_nm_per_μm": 0, "efficiency_of_an_ideal_solar_cell_0.5_μm_thick_by_direct_absorption_percent": 0.0}, "ground_state": {"method": "r²SCAN+rVV10", "program": "dft", "energy_above_hull_meV_per_atom": 52, "magnetic_order": "ferromagnetic", "kind_of_order_is_decided_in_this_method": false}, "notes_on_the_results": {"notes": ["Every transition is moved up by 1.39 eV, which makes the least direct gap 5.23 eV, as in HSE06. That is also its band gap.", "The transition across r²SCAN+rVV10's least direct gap, at Γ, is forbidden or nearly so: its Kane energy 2|p|²/m is under 0.01 eV. The first transition at that point whose mean Kane energy is 1 eV or more lies 0.70 eV higher.", "Up to 12 eV, the mean ε₂, smoothed by 0.1 eV, has 5 peaks, of which the lowest in energy and the most prominent are 2.4 at 6.4 eV, 3.3 at 7.9 eV, 4.3 at 9.3 eV and 3.8 at 10.8 eV.", "The remaining notes are on the crystal's structure and ground state.", "The magnetic order is undecided, since the lowest states are too close to rank with confidence. The spins lie 8.0 Å or more apart and hardly couple, so they would be paramagnetic at all but the lowest temperatures.", "The gap depends on the order: in r²SCAN+rVV10 and on the same k-points, another state, with opposed spins and no net moment, has a gap that is 0.07 eV wider."]}, "run_times": {"this_property": ["HSE06 single point with band energies (10 atoms, 16 k-points, bands at 2 k-points, spin-polarised): 50 s on 16 vCPUs (Intel Xeon).", "r²SCAN+rVV10 single point with independent-particle optics, 2 runs (10 atoms, 128 k-points, spin-polarised): 1.9 min (1 k-point for the optics, 41 empty bands) and 8.7 min (73 empty bands, k·p interpolation between the k-points) on 4 vCPUs (Intel Xeon).", "Together these used 56 vCPU-minutes."]}}